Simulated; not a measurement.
{"material": "amorphous SiO₂/largely crystalline HfO₂ with an oxide layer of 50% Eu and 50% Rb", "family": "dipole layers between amorphous silica and largely crystalline hafnia", "design": {"dopant": "Eu", "codopant": "Rb", "share": 50}, "added_cations_1e14_per_cm2": {"Eu": 3.63, "Rb": 3.63}, "method": "Learned potentials made this structure. NEP89 quenched the two films, and PET-MAD relaxed them, and then, with every mass set to 25 u, melted the middle of the stack at 5000 K, held it at 3200 K for 4.5 ps, cooled it to 1400 K in 9 ps and then to 100 K, and relaxed it. r²SCAN in VASP at 420 eV (PAW, Γ point, dipole correction) then relaxed it for up to 12 steps, towards 0.12 eV/Å. Atoms tagged 0 stayed where the potentials put them, and those tagged 2 moved as one body. A threshold shift is the vacuum step of a blank, which is the same stack with a layer of HfO₂, less this stack's. The learned potential is poor for open 4f shells, so it melted Y in place of Eu, and only the DFT relaxation tells the two apart. There Eu is trivalent, with its 4f electrons held in the core, so their levels are left out of the gap. Our DFT code has no PAW file of Eu, Gd or Yb with 4f in the core, so VASP calculated these cells. The undoped ones are our DFT code's.", "check_against_measurements": "This method missed its check: for six elements, differences between mean shifts were 0.32 V off, where 0.25 was allowed and predicting no change gives 0.44. That supports a large change's direction, and not its size. The other quantities are unchecked. No measured shift was compared for Eu. No measured shift was compared for Rb.", "limits": "There is no silicon channel, gate metal or fixed charge, and the layer was put at the interface by hand. The potentials have no explicit long-range electrostatics. PET-MAD's energies favour large dipoles more than r²SCAN's do, so it probably exaggerates differences between layers. The slab's free faces can set its gap. The melt's height is fixed by an assumed volume for each oxide, which the added thickness mostly repeats.", "note": "This is one small glass. Its step scatters from glass to glass by 0.6 to 1.2 V, depending on the layer, so only the mean of many is a prediction. A state's shares are of its weight inside VASP's PAW spheres, and another division would give other shares.", "zero_of_the_shifts": "The blank only adds HfO₂ to HfO₂, which should shift nothing, yet its vacuum step lies 0.26 ± 0.05 V from that of the stack with no layer, for an unknown cause. So the zero of these shifts is unsure by about that much, and those from the blank were mostly more negative than the measured ones.", "threshold_shift_of_all_cells_V": {"mean": -1.35, "standard_error": 0.097, "cells": 124, "mean_from_the_stack_with_no_layer": -1.085}, "r2SCAN": {"vacuum_step_hafnia_less_silica_eV": -0.829, "slab_gap_eV": 3.837, "highest_filled_state_shares": {"O": 0.86, "Si": 0.0, "Hf": 0.12, "Eu": 0.0, "Rb": 0.01}, "lowest_empty_state_shares": {"O": 0.15, "Si": 0.0, "Hf": 0.85, "Eu": 0.0, "Rb": 0.0}, "threshold_shift_V": -0.594, "largest_force_left_eV_per_angstrom": 0.18, "dopants": {"Eu": {"effective_coordination_number": 5.05, "oxygen_bond_angstrom": 2.294, "share_of_its_oxygens_on_Si": 0.72, "share_of_its_oxygens_on_Hf": 0.39}, "Rb": {"effective_coordination_number": 4.6, "oxygen_bond_angstrom": 2.83, "share_of_its_oxygens_on_Si": 0.83, "share_of_its_oxygens_on_Hf": 0.28}}, "Si_O_Si_bridges": 41, "oxygens_on_one_Si": 14, "O_O_bonds": 0}, "structure_from_the_learned_potentials": {"cell_angstrom": [10.5, 10.5, 29.0], "elements": "O O Si O O O O O O Si Si O Si Si Si O O O Si O O O Si O O O Si Si O O Si O O O Si O Si O O Si O O O O O Si O Si O Si Si O O Si Si Si O O O O O Si O O O O Si Si O O O O Hf Hf O Hf O O Hf O Hf O O Hf Hf O Hf O Hf O O O O O O Hf O O O O O Hf O Hf O O Hf Hf O O Hf O O O O O O O O O Hf O O O O Hf O O Hf Hf Hf O O Hf O Hf Hf O O O O O Hf O Eu O Rb O O Eu O Eu Eu O Rb Rb O Rb O O", "tags": "1000010001111101010001000001111010010001110111011001110010010001001010101112121211112221212222111111221111212121222121221211221211112222222211221111111111111111", "positions_angstrom": [[5.113, 4.194, 9.976], [2.27, 1.735, 8.214], [4.449, 5.534, 6.016], [8.019, 7.15, 5.024], [8.524, 3.012, 6.248], [0.186, 4.985, 10.3], [5.318, 6.712, 5.275], [0.569, 9.319, 8.464], [6.514, 10.289, 7.514], [2.826, 0.795, 9.436], [2.148, 7.127, 12.102], [6.004, 8.864, 9.734], [9.889, 2.164, 11.935], [2.682, 10.039, 11.987], [6.81, 8.898, 8.331], [8.546, 0.503, 18.147], [5.598, 1.404, 5.651], [8.364, 9.004, 8.952], [6.651, 0.181, 5.916], [6.735, 7.722, 7.221], [9.37, 0.597, 7.667], [5.153, 2.424, 14.125], [8.494, 4.187, 7.361], [1.124, 5.967, 8.139], [9.398, 8.479, 6.714], [2.342, 7.92, 6.992], [1.857, 1.486, 6.626], [9.938, 3.587, 9.991], [3.838, 1.882, 10.126], [1.111, 6.233, 12.911], [10.03, 2.897, 14.8], [7.057, 4.287, 8.061], [3.299, 3.806, 11.977], [2.818, 5.676, 5.922], [5.484, 4.293, 8.406], [0.292, 2.286, 10.53], [4.62, 2.615, 6.148], [8.17, 0.663, 5.479], [8.886, 5.684, 6.944], [5.668, 9.251, 11.322], [9.103, 0.873, 12.386], [6.387, 10.464, 12.081], [1.88, 10.378, 6.394], [4.062, 9.458, 11.349], [3.619, 2.009, 16.205], [1.573, 5.505, 9.62], [4.791, 5.529, 7.611], [3.653, 3.484, 10.472], [1.74, 8.704, 12.28], [1.972, 9.331, 7.627], [1.638, 6.504, 6.672], [8.842, 3.365, 11.238], [5.599, 6.315, 14.319], [4.948, 7.493, 13.43], [9.27, 1.555, 6.344], [6.573, 7.714, 5.602], [2.117, 6.748, 10.498], [0.367, 1.914, 6.067], [4.869, 4.063, 5.416], [3.615, 4.49, 15.116], [4.868, 2.918, 7.75], [9.285, 6.987, 6.062], [3.149, 9.836, 8.619], [5.989, 7.868, 12.192], [9.59, 3.572, 8.389], [6.321, 9.27, 5.129], [4.523, 3.181, 15.418], [9.541, 9.507, 7.97], [1.955, 0.274, 10.717], [3.066, 2.214, 5.829], [2.592, 4.262, 9.483], [0.346, 6.641, 5.671], [5.014, 4.482, 19.893], [8.476, 4.192, 19.688], [1.527, 0.4, 18.11], [3.19, 0.721, 22.439], [4.9, 0.853, 18.246], [8.44, 9.812, 21.96], [4.977, 10.111, 19.816], [6.689, 7.407, 23.974], [10.161, 1.86, 17.982], [6.73, 0.575, 20.38], [10.211, 5.565, 20.289], [4.948, 5.964, 16.222], [10.19, 5.968, 22.45], [3.186, 4.594, 23.924], [8.443, 3.304, 23.547], [3.428, 7.105, 16.724], [4.941, 8.555, 23.545], [6.735, 5.773, 20.343], [1.441, 7.084, 22.158], [4.939, 1.839, 22.154], [4.94, 7.086, 22.156], [3.188, 9.844, 23.907], [8.467, 5.633, 18.283], [8.316, 9.897, 19.769], [1.438, 5.624, 18.294], [2.845, 0.374, 13.326], [10.222, 0.155, 20.24], [10.118, 7.463, 16.551], [10.188, 7.406, 23.973], [3.19, 5.967, 22.451], [3.514, 8.722, 19.505], [1.344, 4.278, 19.781], [3.126, 0.659, 20.265], [10.15, 3.017, 19.881], [6.689, 5.971, 22.448], [3.026, 1.793, 18.21], [10.194, 2.154, 23.967], [3.435, 3.285, 19.518], [8.44, 8.558, 23.545], [6.546, 6.996, 16.759], [8.445, 4.563, 21.968], [1.444, 1.838, 22.148], [1.436, 9.81, 21.96], [8.763, 8.055, 19.164], [6.692, 9.85, 23.917], [6.385, 8.816, 19.265], [4.945, 9.811, 21.961], [10.195, 4.596, 23.925], [1.566, 9.816, 19.821], [3.19, 2.151, 23.974], [1.391, 2.986, 18.102], [4.927, 5.915, 18.46], [4.936, 4.56, 21.968], [4.939, 3.303, 23.549], [6.561, 3.321, 19.428], [6.69, 4.597, 23.919], [2.964, 6.962, 18.643], [6.966, 6.989, 18.656], [10.197, 6.828, 18.277], [3.128, 5.732, 20.343], [8.439, 7.087, 22.156], [10.192, 0.719, 22.441], [6.69, 2.157, 23.97], [1.44, 8.554, 23.545], [6.69, 0.721, 22.442], [3.192, 7.404, 23.976], [10.189, 9.848, 23.916], [8.441, 1.838, 22.154], [6.536, 0.692, 15.566], [5.613, 3.816, 16.475], [1.443, 3.303, 23.546], [1.44, 4.559, 21.965], [4.438, 0.289, 14.827], [0.29, 2.662, 13.229], [8.562, 5.9, 15.121], [4.578, 8.751, 14.33], [8.461, 2.983, 14.397], [7.251, 1.327, 13.651], [1.157, 8.07, 19.036], [6.828, 1.899, 17.451], [1.932, 4.399, 13.647], [10.276, 1.73, 15.923], [0.93, 9.41, 15.381], [9.444, 8.775, 11.532], [0.322, 4.234, 15.148], [6.351, 4.578, 12.357], [8.645, 3.116, 17.833], [3.629, 6.831, 12.699]]}, "structure_after_r2SCAN": {"cell_angstrom": [10.5, 10.5, 29.0], "elements": "O O Si O O O O O O Si Si O Si Si Si O O O Si O O O Si O O O Si Si O O Si O O O Si O Si O O Si O O O O O Si O Si O Si Si O O Si Si Si O O O O O Si O O O O Si Si O O O O Hf Hf O Hf O O Hf O Hf O O Hf Hf O Hf O Hf O O O O O O Hf O O O O O Hf O Hf O O Hf Hf O O Hf O O O O O O O O O Hf O O O O Hf O O Hf Hf Hf O O Hf O Hf Hf O O O O O Hf O Eu O Rb O O Eu O Eu Eu O Rb Rb O Rb O O", "tags": "1000010001111101010001000001111010010001110111011001110010010001001010101112121211112221212222111111221111212121222121221211221211112222222211221111111111111111", "positions_angstrom": [[5.102, 4.193, 9.966], [2.27, 1.735, 8.214], [4.449, 5.534, 6.016], [8.019, 7.15, 5.024], [8.524, 3.012, 6.248], [0.186, 4.966, 10.284], [5.318, 6.712, 5.275], [0.569, 9.319, 8.464], [6.514, 10.289, 7.514], [2.837, 0.781, 9.448], [2.131, 7.011, 12.106], [5.888, 8.674, 9.58], [10.192, 1.978, 11.824], [2.833, 9.934, 12.03], [6.81, 8.898, 8.331], [9.064, 0.022, 17.706], [5.598, 1.404, 5.651], [8.354, 9.021, 8.958], [6.651, 0.181, 5.916], [6.735, 7.722, 7.221], [9.37, 0.597, 7.667], [5.496, 2.033, 13.881], [8.494, 4.187, 7.361], [1.124, 5.967, 8.139], [9.398, 8.479, 6.714], [2.342, 7.92, 6.992], [1.857, 1.486, 6.626], [10.028, 3.525, 9.964], [3.898, 1.859, 10.066], [1.014, 6.152, 12.852], [10.344, 2.495, 14.83], [7.057, 4.287, 8.061], [3.311, 3.691, 11.95], [2.818, 5.676, 5.922], [5.484, 4.293, 8.406], [0.525, 2.29, 10.408], [4.62, 2.615, 6.148], [8.17, 0.663, 5.479], [8.886, 5.684, 6.944], [5.708, 8.932, 11.183], [9.464, 0.616, 12.141], [6.736, 9.939, 11.851], [1.88, 10.378, 6.394], [4.174, 9.377, 11.312], [4.01, 1.793, 15.998], [1.582, 5.477, 9.606], [4.791, 5.529, 7.611], [3.658, 3.443, 10.438], [1.856, 8.605, 12.272], [1.972, 9.331, 7.627], [1.638, 6.504, 6.672], [9.011, 3.14, 11.233], [5.875, 5.938, 13.93], [5.039, 7.099, 13.194], [9.27, 1.555, 6.344], [6.573, 7.714, 5.602], [2.142, 6.702, 10.49], [0.367, 1.914, 6.067], [4.869, 4.063, 5.416], [4.009, 4.2, 14.891], [4.868, 2.918, 7.75], [9.285, 6.987, 6.062], [3.149, 9.836, 8.619], [5.865, 7.422, 11.813], [9.59, 3.572, 8.389], [6.321, 9.27, 5.129], [4.893, 2.867, 15.132], [9.541, 9.507, 7.97], [2.077, 0.251, 10.807], [3.066, 2.214, 5.829], [2.594, 4.232, 9.459], [0.346, 6.641, 5.671], [5.602, 4.075, 19.434], [9.046, 3.77, 19.28], [2.129, -0.076, 17.703], [3.771, 0.276, 21.958], [5.376, 0.267, 17.659], [9.02, 9.368, 21.479], [5.559, 9.649, 19.322], [7.269, 6.963, 23.493], [10.746, 1.31, 17.876], [7.273, 0.119, 19.899], [10.78, 5.152, 19.821], [5.463, 5.583, 15.882], [10.77, 5.524, 21.969], [3.766, 4.15, 23.443], [9.024, 2.859, 23.066], [3.97, 6.764, 16.347], [5.522, 8.111, 23.063], [7.326, 5.338, 19.88], [2.022, 6.64, 21.677], [5.519, 1.395, 21.672], [5.521, 6.642, 21.675], [3.768, 9.4, 23.426], [9.034, 5.171, 17.824], [8.845, 9.414, 19.292], [2.023, 5.164, 17.841], [3.109, 0.128, 13.429], [10.791, -0.23, 19.699], [10.69, 6.974, 16.043], [10.769, 6.962, 23.492], [3.771, 5.523, 21.969], [4.046, 8.278, 19.125], [1.909, 3.865, 19.372], [3.722, 0.212, 19.815], [10.716, 2.598, 19.62], [7.27, 5.526, 21.966], [3.584, 1.365, 17.936], [10.774, 1.71, 23.486], [4.032, 2.875, 19.151], [9.021, 8.114, 23.064], [7.119, 6.572, 16.299], [9.026, 4.118, 21.486], [2.025, 1.394, 21.667], [2.016, 9.366, 21.479], [9.338, 7.61, 18.622], [7.273, 9.406, 23.435], [6.962, 8.338, 18.85], [5.526, 9.367, 21.48], [10.775, 4.152, 23.444], [2.161, 9.321, 19.366], [3.771, 1.706, 23.493], [1.926, 2.487, 17.858], [5.49, 5.538, 18.042], [5.516, 4.116, 21.487], [5.52, 2.859, 23.068], [7.113, 2.912, 18.958], [7.271, 4.153, 23.437], [3.493, 6.54, 18.235], [7.564, 6.539, 18.186], [10.765, 6.33, 17.76], [3.692, 5.308, 19.893], [9.019, 6.643, 21.675], [10.772, 0.275, 21.96], [7.27, 1.712, 23.489], [2.021, 8.11, 23.064], [7.27, 0.277, 21.961], [3.773, 6.96, 23.495], [10.77, 9.404, 23.434], [9.022, 1.394, 21.673], [6.974, 0.118, 15.169], [6.087, 3.492, 16.088], [2.023, 2.859, 23.065], [2.021, 4.115, 21.484], [4.797, -0.186, 14.958], [0.475, 2.488, 13.169], [9.031, 5.708, 14.474], [4.865, 8.381, 14.095], [8.723, 2.405, 14.637], [7.493, 0.978, 13.298], [1.694, 7.617, 18.551], [7.496, 1.576, 16.88], [2.096, 4.378, 13.716], [10.836, 1.282, 15.786], [1.12, 9.226, 15.108], [9.503, 8.471, 11.483], [0.516, 3.896, 15.206], [6.552, 4.165, 12.149], [9.305, 2.638, 17.579], [3.547, 6.528, 12.766]]}, "run_times": ["melt and quench of 2 cells with the learned potential PET-MAD, 64 runs (160 atoms): 1,997 to 6,272 s each on 4 vCPUs (AMD EPYC, Intel Xeon).", "r²SCAN relaxation in VASP, 124 runs (160 atoms): 859 to 5,820 s each on 16 vCPUs (AMD EPYC, Intel Xeon).", "HSE06 single point in VASP, 4 runs (160 atoms): 1,174 to 1,704 s each on 16 vCPUs (AMD EPYC).", "r²SCAN relaxation in VASP, with no result as it passed its time limit: 24,004 s on 16 vCPUs (AMD EPYC)."]}